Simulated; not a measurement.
{"formula": "Ag2Ga2Te3Se", "space_group": "C2", "property": "dielectric response", "method": {"name": "r²SCAN perturbation theory for the field, and r²SCAN+rVV10 finite displacements for the vibrations, at 0 K", "program": "dft"}, "notes": ["In our tests on crystals that have gaps under 1.5 eV and no Pb or Bi, the electronic permittivity was up to 40% off.", "The indices and the reflectance, at normal incidence, hold well below the gap and above the vibrations, and the polarisability is by Clausius and Mossotti's relation. A single permittivity is a mean over directions, and the single index and the reflectance follow from the mean electronic permittivity. The principal indices are listed lowest first, and the birefringence is their spread.", "Tensors have x along a and y in the plane of a and b, and a Born tensor is that of the atom at its site's listed position, with a row for each direction of the field. An element's sites are numbered in the structure's order.", "The listed frequencies are harmonic, at Γ and transverse, with each degenerate set given once. Stability away from Γ wasn't calculated.", "The static permittivity is for a cell that keeps its shape, so it leaves out any part from a piezoelectric strain.", "The values leave out spin–orbit coupling.", "The remaining notes are on the crystal's structure and ground state.", "r²SCAN+rVV10 puts Cu's and Ag's filled d levels too high, so such a compound's gap is typically 0.6 to 1.1 eV too narrow, and can close.", "With spin–orbit coupling a gap in r²SCAN+rVV10 is usually too narrow, so it needn't be nearer the real one than the gap without."], "caution": "Some of these results are doubtful; see the notes after them.", "values": {"static_permittivity": 11.8, "electronic_permittivity": 9.43, "ionic_permittivity": 2.34, "refractive_index": 3.07, "principal_refractive_indices": [3.061, 3.069, 3.082], "birefringence": 0.021, "reflectance_below_the_gap": 0.259, "electronic_polarisability_Å3_per_formula_unit": 40.4, "static_permittivity_tensor": [[11.9, 0, 0.2], [0, 11.6, 0], [0.2, 0, 11.8]], "electronic_permittivity_tensor": [[9.49, 0, 0.03], [0, 9.37, 0], [0.03, 0, 9.43]], "born_charges_e": [{"site": "Ag", "mean": 1.12, "tensor": [[0.98, 0.08, -0.08], [-0.06, 1.21, 0.01], [-0.05, -0.17, 1.19]]}, {"site": "Ga", "mean": 2.64, "tensor": [[2.73, 0.17, 0.11], [-0.15, 2.57, 0.3], [0.04, -0.32, 2.63]]}, {"site": "Te1", "mean": -1.73, "tensor": [[-1.16, 0, -0.12], [0, -1.59, 0], [-0.17, 0, -2.45]]}, {"site": "Te2", "mean": -1.74, "tensor": [[-1.63, -0.49, -0.24], [-0.59, -1.94, -0.3], [-0.2, -0.24, -1.65]]}, {"site": "Se", "mean": -2.32, "tensor": [[-3.01, 0, 0.52], [0, -2.07, 0], [0.59, 0, -1.88]]}], "infrared_active_frequencies_cm-1": [24, 27, 53, 56, 68, 70, 116, 118, 129, 133, 133, 140, 146, 153, 157, 199, 203, 205, 210, 225, 225], "permittivity_that_each_adds": [0.04, 0.01, 0.02, 0.0, 0.01, 0.03, 0.12, 0.09, 0.04, 0.01, 0.19, 0.08, 0.0, 0.12, 0.08, 0.4, 0.05, 0.31, 0.14, 0.15, 0.45], "other_optical_frequencies_cm-1": [], "highest_polar_longitudinal_frequency_cm-1": 242}, "structure": {"cell": {"a": 13.197, "b": 6.291, "c": 6.198, "beta": 117.02}, "sites": [["Ag", "4c", 0.1179, 0, 0.857], ["Ga", "4c", 0.1218, 0.4778, 0.3822], ["Te", "2a", 0, 0.7118, 0], ["Te", "4c", 0.2499, 0.7345, 0.7341], ["Se", "2b", 0, 0.2663, 0.5]], "relaxed_in": "r²SCAN+rVV10", "starting_structure": "a calculated one from the Open Quantum Materials Database"}, "ground_state": {"method": "r²SCAN+rVV10", "program": "dft", "energy_above_hull_meV_per_atom": 9, "magnetic_order": "none"}, "notes_on_the_results": {"notes": ["The least direct gap is only 0.77 eV in r²SCAN, whose gaps are usually too narrow, so the electronic permittivity and the figures that follow from it may be too large. In our tests r²SCAN's ε∞ was 7% above measurement in GaAs, but 29% in Cu₂O, whose band edge has d states.", "Of the 2.34 that the ions add to the mean permittivity, 0.45 comes from the vibration at 225 cm⁻¹ (kinetic energy 51% Se and 45% Ga), 0.40 from that at 199 cm⁻¹ (57% Ga and 43% Te) and 0.31 from that at 205 cm⁻¹ (71% Ga and 29% Te). The lowest vibration that adds 0.1 or more is at 116 cm⁻¹ (58% Ag, 29% Te and 12% Ga), and adds 0.12. The polar vibrations' mean frequency, weighted by what each adds and taken over inverse squares, is 167 cm⁻¹. That leaves out those under 70 cm⁻¹, which together add only 0.08.", "The lowest optical vibration's kinetic energy is 57% Ag and 33% Te, and the highest one's 51% Se and 45% Ga."], "on_the_method": {"known_error": "In our tests against measurements, in r²SCAN, electronic permittivities over 5, in transition metals' compounds, were typically 16% too high (12 crystals), and static ones under 20 in those compounds were 13% off (10, mostly measured at room temperature)."}}, "run_times": {"this_property": ["r²SCAN+rVV10 finite-difference Γ-point phonons with their ground state (8 atoms, 180 k-points): 3.3 min on 16 vCPUs (AMD EPYC).", "r²SCAN DFPT permittivity and Born charges with their ground state (8 atoms, 180 k-points, further k-points of its own for the field's response): 3.7 min on 16 vCPUs (AMD EPYC).", "Together these used 1.9 vCPU-hours."]}}